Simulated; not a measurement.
{"formula": "Ac2ZnCoO6", "space_group": "R-3", "property": "magnetic ground state among collinear orders", "method": {"name": "r²SCAN+U (U = 2.3 eV on Co)", "program": "dft", "known_error": "On oxides and halides with a U in our tests, it told rightly whether a magnet has a net moment or is an antiferromagnet in 158 of 184, missed measured ordered moments by 0.3 μB on average, and gave an order to 10 of 11 that really have none."}, "notes": ["The moments are spins alone, and a site's is that within a sphere whose radius is about 0.4 of its atom's shortest bond.", "The values with spin–orbit coupling rest on a further run, with no atom moved and the spins started along c. All the others leave it out.", "In our tests on oxides, the gap in r²SCAN with a U missed measured ones by 0.5 eV on average, and was about as often too wide as too narrow."], "caution": "Some of these results are doubtful; see the notes after them.", "values": {"magnetic_order": "antiferromagnetic", "kind_of_order_is_decided_in_this_method": true, "net_moment_μB_per_formula_unit": 0.0, "site_moments_μB": {"Co": [1.09, -1.09]}, "with_spin_orbit": {"sizes_of_spin_moments_μB": {"Co": 1.09}}, "without_it_on_the_same_k_points": {"sizes_of_spin_moments_μB": {"Co": 1.09}}, "list_of_orders": [{"order": "the ground state's order (spins opposed in 2/3 of the Co–Co pairs at 5.54 Å)", "energy_meV_per_magnetic_atom": -4.3}, {"order": "spins opposed in 1/3 of the Co–Co pairs at 5.54 Å", "energy_meV_per_magnetic_atom": -4.0}, {"order": "spins opposed in all of the Co–Co pairs at 5.54 Å", "energy_meV_per_magnetic_atom": -3.4}, {"order": "parallel spins", "energy_meV_per_magnetic_atom": 0}]}, "structure": {"cell": {"a": 5.56, "c": 13.559}, "sites": [["Zn", "3a", 0, 0, 0], ["Co", "3b", 0, 0, 0.5], ["Ac", "6c", 0, 0, 0.25], ["O", "18f", 0.0133, 0.4857, 0.247]], "relaxed_in": "r²SCAN+U (U = 2.3 eV on Co)", "starting_structure": "a guess, made by putting other elements into another crystal's structure, and relaxing or resizing it with learned potentials"}, "ground_state": {"method": "r²SCAN+U", "program": "dft", "energy_above_hull_meV_per_atom": 0}, "notes_on_the_results": {"notes": ["By their coarse meshes of k-points, the list's energies can be several meV off.", "Spins are opposed in 2/3 of the Co–Co pairs at 5.54 Å and in 2/3 at 5.56 Å. The spins form alternating (012) layers, 3.9 Å apart.", "This is the lowest state found from nine collinear starts. The list's distances and energies, per Co, are from rougher runs with fewer k-points, on the structure relaxed from parallel spins. With the two compared states relaxed and with the full k-points, this state lies 3.9 meV per Co below parallel spins. The list leaves out the state without moments, which lies at +690.", "The electrons with a U may settle in several states, and this is the lowest that a search found in this cell. A run that starts from free atoms' orbitals, with high parallel spins, ends instead in a metal with moments of 2.5 μB. That lies 51 meV per atom above the lowest state that a search of the orbitals finds, with both on a starting guess that a learned potential had relaxed and DFT hadn't."]}}